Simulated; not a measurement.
{"formula": "Sc6NS2", "space_group": "P2_1/c", "property": "band gap", "method": {"name": "HSE06, without phonons or spin–orbit coupling", "program": "dft", "known_error": "In our tests HSE06 closed several narrow gaps, of up to 0.3 eV, and an optical one of 0.75 eV. A zero can also be false where the real crystal has a lower symmetry."}, "notes": ["The calculation keeps the crystal's symmetry, so it could miss a gap that needs orbitals or charges to order, or atoms to pair."], "values": {"band_gap_eV": 0.0}, "structure": {"cell": {"a": 5.881, "b": 6.405, "c": 9.966, "beta": 120.28}, "sites": [["Sc", "4e", 0.0768, 0.0323, 0.2401], ["Sc", "4e", 0.2095, 0.6924, 0.0647], ["Sc", "4e", 0.3731, 0.1821, 0.0517], ["N", "2a", 0, 0, 0], ["S", "4e", 0.3408, 0.1259, 0.7774]], "relaxed_in": "r²SCAN", "starting_structure": "a calculated one from the Alexandria database"}, "ground_state": {"method": "r²SCAN", "program": "dft", "energy_above_hull_meV_per_atom": 81, "band_gap_eV": 0.0, "magnetic_order": "none"}, "run_times": {"this_property": ["HSE06 single point with band energies (18 atoms, 54 k-points, bands at 13 k-points): 66 s on 16 vCPUs (Intel Xeon)."]}}